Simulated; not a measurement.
{"formula": "Rb3Sc2USe6", "space_group": "C2/m", "property": "magnetic ordering temperature, exchange couplings and magnons", "method": {"name": "r²SCAN+rVV10 fit to collinear orders' energies, with a classical Monte Carlo", "program": "The DFT code and UppASD 6.0.2", "known_error": "Our tests had too few crystals with such spins to give its error."}, "notes": ["These values belong to the calculated collinear order, which may well not be the real one, and another order would have others.", "The couplings are from the energies of collinear orders, with the relaxed crystal held. 10 runs were made, in cells of up to 24 atoms. The k-meshes have 54 to 75 points.", "The Curie–Weiss temperature is much rougher than an ordering temperature, and can have the wrong sign where couplings compete.", "With the same couplings, quantum spins S would have mean-field and Curie–Weiss temperatures (S + 1)/S times as large as these classical ones.", "The remaining notes are on the crystal's structure and ground state.", "A partly filled 5f shell has several states in r²SCAN, and a calculation can end in one that is up to 0.1 eV per atom above the lowest, with another gap and another ranking of the magnetic orders.", "The ground state's moments on uranium are the spins alone, without the orbital moments that spin–orbit coupling brings. The real moments on uranium, and their order, may be quite different, or they may vanish.", "r²SCAN puts the filled 5f levels of uranium too high and the empty ones too low, so the real gap may be much wider than r²SCAN's.", "r²SCAN+rVV10 can choose the wrong magnetic order, or give one to a crystal that really has none."], "caution": "Some of these results are doubtful; see the notes after them.", "structure": {"cell": {"a": 7.114, "b": 12.321, "c": 8.231, "beta": 106.79}, "sites": [["Rb", "2a", 0, 0, 0], ["Rb", "4g", 0, 0.3371, 0], ["Sc", "4h", 0, 0.1671, 0.5], ["U", "2d", 0, 0.5, 0.5], ["Se", "4i", 0.2127, 0, 0.6912], ["Se", "8j", 0.2399, 0.3245, 0.6928]], "relaxed_in": "r²SCAN+rVV10", "starting_structure": "a calculated one from the Alexandria database"}, "values": {"curie_temperature_K": null}, "ground_state": {"method": "r²SCAN+rVV10", "program": "dft", "energy_above_hull_meV_per_atom": 12, "magnetic_order": "ferromagnetic", "kind_of_order_is_decided_in_this_method": false}, "notes_on_the_results": {"notes": ["Those differ slightly, which adds to the error of any difference between the runs, and can by itself fail a check.", "Because of the f moments of U, none of the figures below is given as a value.", "They are fitted to E = −Σ J e·e over pairs of unit vectors, so a positive J favours parallel spins. There are 4 couplings, out to 9.2 Å, which take in those of longer bonds. Of the couplings, 2 are too small to tell from none, and taken as none. The fit misses the energies by 0.04 meV per spin, where those energies span 1.9 meV per spin. So large a misfit could hide weak couplings that matter, so the results are rough. The spins are U 3.0 μB, by the orders' net moments. In this method it is a metal, whose couplings can reach much further than these cells show, so the fit is rougher than an insulator's. Spin–orbit coupling is left out, and the functional describes the f moments of U badly, so what follows may be far from the truth. One of the orders lies 0.36 meV per spin below the calculated order.", "The chief couplings in meV, each with the first atom's number of such neighbours: U–U +0.86 (2 at 7.11 Å), −0.08 (4 at 7.11 Å).", "All of one atom's couplings add up to: U +1.38 meV.", "Cooled in UppASD, the model ends in a spiral or canted state, 0.34 meV per spin below this order. That gain is 32.6% of the cooled state's energy. In that state the U–U pairs at 7.11 Å that are parallel in this order have a mean cosine of −0.33.", "In a classical Monte Carlo (UppASD) the cooled state orders at 2.7 K, against 7.9 K in mean field. That state isn't the collinear order that was calculated. In one direction its order has next to no stiffness, since its layers or chains are hardly coupled or since couplings cancel, and a lone layer or chain of such spins never quite orders. So the Monte Carlo's figure is only an estimate: the temperature at which the order spreads across the finite sample that was simulated, or across one of its layers. Whether and where the real crystal orders would depend on its anisotropy and on quantum fluctuations, which are left out. The Curie–Weiss temperature is +5.4 K.", "The remaining notes are on the crystal's structure and ground state.", "The magnetic order is undecided, since the lowest states are too close to rank with confidence.", "The gap depends on the order: in r²SCAN+rVV10 and on the same k-points, another state, with opposed spins and no net moment, has a gap of 0.28 eV."]}, "run_times": {"this_property": ["r²SCAN+rVV10 single point, 6 runs (24 atoms, spin-polarised): from 9.2 min to 26 min (both of those: 75 k-points) on 16 vCPUs (Intel Xeon), summing to 99 min.", "r²SCAN+rVV10 single point, 4 runs (24 atoms, spin-polarised): from 3.2 min (72 k-points) to 6.1 min (64 k-points) on 16 vCPUs (Intel Xeon), summing to 17 min.", "UppASD, classical Heisenberg Monte Carlo temperature scan with the model's ground state (1 spin and 3 couplings per cell, supercells of some thousands of spins): 46 s on 16 vCPUs (AMD EPYC).", "Together these used 31 vCPU-hours."]}}